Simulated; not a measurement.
{"formula": "NaBO2", "space_group": "R-3c", "property": "relaxed structure and ground state", "method": {"name": "r²SCAN", "program": "VASP 6.6.1", "in_general": "The crystal is relaxed with density functional theory in VASP, a plane-wave PAW code, using r²SCAN, a meta-GGA functional, with spin. DFT starts from a learned potential's guess (PET-MAD or PET-OMat) where that lies near the starting structure, and from the starting structure too where the guess goes far. A few collinear magnetic orders are tried wherever a moment survives, and the relaxation keeps the starting symmetry unless such an order lowers it. All this is at 0 K, for perfectly ordered crystals, without zero-point energy, spin–orbit coupling, a Hubbard U or long-range dispersion forces. VASP gives the energies, forces and stresses, and our own optimiser moves the atoms and the cell, with the stress corrected for the finite cutoff."}, "values": {"volume_Å3_per_atom": 10.68, "density_g_per_cm3": 2.56, "formation_energy_eV_per_atom": -2.442, "cohesive_energy_eV_per_atom": 5.66, "band_gap_eV": 4.95, "least_direct_gap_eV": 4.95, "magnetic_order": "none"}, "structure": {"cell": {"a": 11.832, "c": 6.339}, "sites": [["Na", "18e", 0.4371, 0, 0.25], ["B", "18e", 0.1216, 0, 0.25], ["O", "18e", 0.2319, 0, 0.25], ["O", "18e", 0.8831, 0, 0.25]], "relaxed_in": "r²SCAN", "starting_structure": "a calculated one from the Materials Project", "before_relaxation": {"space_group": "R-3c", "cell": {"a": 11.839, "c": 6.311}, "sites": [["Na", "18e", 0.4368, 0, 0.25], ["B", "18e", 0.1218, 0, 0.25], ["O", "18e", 0.2323, 0, 0.25], ["O", "18e", 0.8832, 0, 0.25]]}}, "notes_on_the_results": {"notes": ["Relaxed NaBO₂: space group R-3c, 24 atoms in the primitive cell, 10.68 Å³ per atom, 2.56 g/cm³", "Neighbours: Na has 7 O at 2.43 to 2.58 Å. B has 3 O (1 at 1.30 and 2 at 1.41 Å). O1 has 1 B at 1.30 Å and 5 Na (1 at 2.43, 2 at 2.44 and 2 at 2.58 Å). O2 has 2 B at 1.41 Å (124° apart) and 2 Na at 2.46 Å. The shortest Na–B distance is 2.82 Å and Na–Na 3.00 Å.", "Formation energy: −2.442 eV per atom, from bcc Na (space group Im-3m), α-rhombohedral B (space group R-3m) and O₂ molecules.", "Cohesive energy: 5.66 eV per atom, from free atoms. The elements' own are Na 1.08, B 6.16, O 2.81.", "Magnetism: no moments survive from a start with parallel spins.", "Band gap (r²SCAN): 4.95 eV, direct, at Γ."]}, "run_times": {"this_calculation": ["The learned potential PET-MAD, first guess at the structure, which DFT may not use (24 atoms): 12 s on 4 vCPUs (Intel Xeon).", "VASP, r²SCAN single point, 2 runs (24 atoms): 3.3 min (3×3×3 k-mesh, spin-polarised, light settings) and 4.0 min (80 k-points) on 4 vCPUs (Intel Xeon).", "The learned potential PET-OMat, finite-difference Hessian to precondition DFT's relaxation (24 atoms): 15 s on 4 vCPUs (Intel Xeon).", "VASP, r²SCAN relaxation (24 atoms, 3×3×3 k-mesh, 3 steps): 3.8 min on 16 vCPUs (AMD EPYC).", "VASP, r²SCAN single point with band energies (24 atoms, 54 k-points, bands at 51 k-points): 5.5 min on 16 vCPUs (AMD EPYC).", "Together these used 3.0 vCPU-hours."]}}